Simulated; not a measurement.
{"formula": "K3HoSi2O7", "space_group": "P6_3/mcm", "property": "phonon spectrum", "method": {"name": "harmonic phonons by finite displacements in r²SCAN", "program": "Our DFT code for the forces and phonopy 4.13 for the interpolation, with our own scripts for the force constants and sums", "known_error": "In our tests of r²SCAN on insulators without moments, the highest optical frequency at Γ, without any longitudinal shift, was typically 1.3% from the measured one (91 crystals) and the entropy at 298 K 1.2% (62), with nine in ten within about 6 and 4%, but one soft polar mode was 30% too low."}, "notes": ["The force constants are from frozen waves at 4 distinct wavevectors, on a superlattice that is at least 19 Å across.", "The LO–TO splitting is from Born charges and ε∞ found by perturbation theory in our DFT code with r²SCAN.", "The sums over the modes are given whether or not the crystal survives to each temperature, and leave out anharmonicity and thermal expansion.", "The sums also lack the part of the 4f electrons that are held in the core.", "An instability between the calculated wavevectors could be missed, as could a weak one to a uniform strain.", "The Debye temperature is that of a Debye spectrum with the same mean frequency, and can lie far from the usual one, which rests on the sound waves.", "The dispersion's lines are in the reciprocal axes of the conventional cell, and run from Γ up to the wave that doubles the primitive cell. A point with * is interpolated, which is least sure for the lowest branches, and can make a real mode imaginary. At ζ = 0 the longitudinal modes have their shift for that direction. Only the lowest and the highest modes are listed, and … stands for the rest.", "Our tests of these vibrations against measurement had no crystal with a partly filled 4f shell in the core.", "The remaining notes are on the crystal's structure and ground state.", "Ho is calculated as trivalent, with its 4f electrons held in the core, so their moment and levels are left out. Its PAW file is pslibrary's, regenerated with an added f projector that was set by agreement with VASP.", "The gap in r²SCAN is usually too narrow, but the 4f levels that are left out, above all Pr's and Tb's, can really lie inside a wide gap, and make the real one narrower still."], "structure": {"cell": {"a": 9.828, "c": 14.315}, "sites": [["K", "2b", 0, 0, 0], ["K", "4c", "1/3", "2/3", 0.25], ["K", "12k", 0.3319, 0, 0.0905], ["Ho", "2a", 0, 0, 0.25], ["Ho", "4d", "1/3", "2/3", 0], ["Si", "12k", 0.3419, 0, 0.6428], ["O", "6g", 0.5914, 0, 0.25], ["O", "12k", 0.1771, 0, 0.648], ["O", "24l", 0.1558, 0.4777, 0.5914]], "relaxed_in": "r²SCAN", "starting_structure": "a measured one from the Crystallography Open Database"}, "values": {"has_imaginary_modes": false, "highest_frequency_cm-1": 1061, "optical_frequencies_at_gamma_cm-1": [56, 60, 60, 63, 63, 66, 73, 73, 82, 82, 83, 83, 88, 92, 92, 93, 94, 97, 97, 97, 100, 104, 104, 105, 106, 106, 108, 108, 109, 109, 111, 111, 114, 114, 114, 114, 116, 116, 116, 116, 119, 120, 120, 122, 122, 122, 122, 126, 129, 131, 131, 134, 134, 134, 140, 142, 142, 142, 144, 144, 145, 145, 145, 146, 146, 149, 150, 158, 158, 160, 161, 165, 167, 167, 169, 169, 171, 171, 171, 171, 173, 173, 175, 180, 180, 182, 182, 189, 189, 191, 191, 192, 192, 197, 197, 197, 197, 198, 199, 200, 200, 200, 201, 206, 209, 209, 211, 215, 215, 221, 227, 227, 228, 228, 229, 229, 250, 250, 261, 261, 264, 270, 286, 286, 287, 293, 297, 297, 306, 306, 306, 308, 308, 319, 320, 320, 321, 321, 323, 355, 355, 361, 361, 365, 369, 369, 369, 430, 430, 430, 430, 440, 441, 441, 442, 448, 462, 464, 464, 488, 488, 488, 489, 491, 491, 498, 498, 499, 512, 512, 522, 522, 525, 525, 526, 530, 532, 532, 532, 536, 540, 540, 541, 678, 678, 684, 684, 684, 690, 867, 867, 872, 872, 872, 903, 929, 929, 930, 930, 935, 935, 936, 936, 936, 936, 939, 939, 942, 944, 944, 946, 947, 947, 949, 952, 952, 956, 956, 956, 964, 964, 965, 965, 967, 968, 983, 1021, 1041, 1050, 1059, 1061], "frequencies_at_zone_boundary_cm-1": {"A": [39, 39, 39, 39, 65, 65, 65, 65, 72, 72, 75, 75, 83, 83, 83, 83, 93, 93, 93, 93, 99, 99, 101, 101, 104, 104, 105, 105, 105, 105, 108, 108, 108, 108, 110, 110, 112, 112, 112, 112, 119, 119, 120, 120, 120, 120, 120, 120, 127, 127, 127, 127, 132, 132, 134, 134, 134, 134, 140, 140, 140, 140, 143, 143, 145, 145, 145, 145, 154, 154, 158, 158, 158, 158, 162, 162, 165, 165, 170, 170, 175, 175, 176, 176, 176, 176, 177, 177, 177, 177, 191, 191, 191, 191, 196, 196, 196, 196, 197, 197, 199, 199, 203, 203, 207, 207, 208, 208, 208, 208, 221, 221, 221, 221, 228, 228, 228, 228, 256, 256, 256, 256, 265, 265, 280, 280, 289, 289, 289, 289, 305, 305, 305, 305, 306, 306, 316, 316, 324, 324, 324, 324, 361, 361, 363, 363, 364, 364, 364, 364, 427, 427, 427, 427, 443, 443, 455, 455, 455, 455, 459, 459, 491, 491, 491, 491, 493, 493, 503, 503, 503, 503, 524, 524, 524, 524, 528, 528, 531, 531, 537, 537, 537, 537, 538, 538, 682, 682, 682, 682, 687, 687, 870, 870, 870, 870, 899, 899, 929, 929, 929, 929, 936, 936, 936, 936, 937, 937, 937, 937, 945, 945, 946, 946, 946, 946, 954, 954, 954, 954, 960, 960, 964, 964, 964, 964, 976, 976, 1020, 1020, 1051, 1051, 1056, 1056], "L": [61, 61, 67, 67, 74, 74, 74, 74, 76, 76, 80, 80, 82, 82, 84, 84, 89, 89, 91, 91, 93, 93, 96, 96, 100, 100, 100, 100, 108, 108, 108, 108, 114, 114, 114, 114, 114, 114, 115, 115, 119, 119, 122, 122, 122, 122, 125, 125, 125, 125, 129, 129, 130, 130, 132, 132, 135, 135, 137, 137, 139, 139, 140, 140, 145, 145, 148, 148, 148, 148, 151, 151, 155, 155, 157, 157, 158, 158, 164, 164, 168, 168, 170, 170, 172, 172, 181, 181, 183, 183, 185, 185, 187, 187, 190, 190, 191, 191, 198, 198, 200, 200, 206, 206, 210, 210, 213, 213, 215, 215, 222, 222, 223, 223, 232, 232, 235, 235, 239, 239, 257, 257, 264, 264, 290, 290, 292, 292, 294, 294, 305, 305, 308, 308, 312, 312, 313, 313, 324, 324, 333, 333, 338, 338, 358, 358, 366, 366, 373, 373, 423, 423, 426, 426, 442, 442, 454, 454, 457, 457, 462, 462, 488, 488, 493, 493, 495, 495, 496, 496, 502, 502, 515, 515, 524, 524, 526, 526, 528, 528, 533, 533, 538, 538, 542, 542, 682, 682, 682, 682, 686, 686, 871, 871, 875, 875, 875, 875, 931, 931, 934, 934, 936, 936, 936, 936, 936, 936, 942, 942, 944, 944, 945, 945, 946, 946, 952, 952, 954, 954, 958, 958, 964, 964, 967, 967, 973, 973, 1036, 1036, 1050, 1050, 1054, 1054], "M": [62, 64, 65, 68, 70, 73, 76, 76, 78, 78, 80, 80, 82, 85, 86, 86, 86, 88, 90, 91, 93, 94, 95, 97, 99, 100, 100, 109, 109, 110, 110, 110, 112, 113, 113, 114, 115, 116, 116, 116, 116, 118, 118, 118, 119, 121, 121, 123, 124, 125, 127, 128, 129, 129, 131, 131, 132, 135, 137, 137, 138, 139, 140, 143, 144, 146, 147, 147, 148, 148, 153, 153, 156, 158, 160, 160, 160, 161, 162, 162, 164, 167, 170, 173, 175, 175, 178, 178, 178, 181, 184, 186, 187, 191, 191, 191, 193, 195, 198, 199, 200, 204, 204, 204, 205, 207, 207, 211, 215, 219, 221, 223, 224, 226, 232, 233, 234, 236, 240, 246, 248, 257, 260, 273, 282, 284, 286, 290, 295, 297, 307, 309, 311, 312, 313, 314, 318, 320, 320, 327, 329, 329, 330, 337, 352, 363, 369, 371, 372, 377, 420, 427, 429, 430, 440, 441, 443, 448, 453, 462, 465, 466, 487, 488, 489, 490, 490, 495, 496, 496, 500, 504, 509, 522, 524, 525, 526, 527, 528, 529, 532, 536, 536, 540, 540, 544, 679, 680, 681, 684, 685, 692, 867, 870, 874, 874, 875, 879, 932, 932, 933, 935, 935, 935, 935, 937, 937, 938, 941, 942, 943, 944, 944, 946, 947, 948, 948, 952, 955, 956, 959, 959, 964, 964, 965, 969, 969, 979, 1023, 1044, 1048, 1049, 1057, 1061]}, "dispersion_cm-1": {"(ζ, 0, 0)": {"ζ = 0": [0, 0, 0, 56, 60, 60, 63, 63, 66, 73, 73, 82, 82, 83, 83, 88, 92, 92, 93, 94, 97, 97, 97, "…", 1040, 1041, 1050, 1059, 1061], "ζ = 1/4*": [35, 37, 62, 63, 66, 68, 70, 74, 77, 77, 79, 82, 83, 84, 84, "…", 1042, 1044, 1050, 1059, 1061], "ζ = 1/2": [62, 64, 65, 68, 70, 73, 76, 76, 78, 78, 80, 80, 82, 85, 86, "…", 1044, 1048, 1049, 1057, 1061]}, "(ζ, ζ, 0)": {"ζ = 0": [0, 0, 0, 56, 60, 60, 63, 63, 66, 73, 73, 82, 82, 83, 83, 88, 92, 92, 93, 94, 97, 97, 97, "…", 1040, 1041, 1050, 1059, 1061], "ζ = 1/3*": [53, 53, 60, 68, 68, 70, 70, 71, 75, 75, 80, 80, 84, 86, 86, 86, 91, 91, 91, 91, 92, 94, 100, "…", 978, 1023, 1046, 1046, 1050, 1059, 1059], "ζ = 1/2": [62, 64, 65, 68, 70, 73, 76, 76, 78, 78, 80, 80, 82, 85, 86, "…", 1044, 1048, 1049, 1057, 1061]}, "(0, 0, ζ)": {"ζ = 0": [0, 0, 0, 56, 60, 60, 63, 63, 66, 73, 73, 82, 82, 83, 83, 88, 92, 92, 94, 96, 97, 97, 98, 100, "…", 1021, 1041, 1050, 1059, 1061], "ζ = 1/4*": [21, 21, 40, 52, 52, 65, 65, 66, 68, 69, 69, 83, 83, 83, 83, 89, 92, 92, 93, 95, 95, 97, 100, "…", 1021, 1044, 1052, 1057, 1060], "ζ = 1/2": [39, 39, 39, 39, 65, 65, 65, 65, 71, 71, 75, 75, 83, 83, 83, 83, 93, 93, 93, 93, 99, 99, 101, 101, 104, 104, 105, 105, 105, 105, 108, 108, 108, 108, 110, 110, 112, 112, 112, 112, 119, 119, 120, 120, "…", 964, 964, 964, 964, 976, 976, 1020, 1020, 1051, 1051, 1056, 1056]}}, "density_of_states": {"bin_width_cm-1": 100, "percent_of_modes": [11, 32, 13, 9, 8, 7, 3, 0, 3, 13, 3]}, "mean_frequency_cm-1": 378, "mean_frequency_by_element_cm-1": {"K": 130, "Ho": 147, "Si": 596, "O": 455}, "debye_temperature_of_the_mean_frequency_K": 725, "widest_gap_cm-1": 175, "branch_groups": [{"branches": 150, "range_cm-1": [0, 377], "kinetic_energy_percent": {"O": 46, "K": 36, "Ho": 12}}, {"branches": 4, "range_cm-1": [420, 432], "kinetic_energy_percent": {"O": 90}}, {"branches": 8, "range_cm-1": [440, 467], "kinetic_energy_percent": {"O": 72, "Si": 27}}, {"branches": 24, "range_cm-1": [487, 545], "kinetic_energy_percent": {"O": 66, "Si": 33}}, {"branches": 6, "range_cm-1": [678, 692], "kinetic_energy_percent": {"Si": 53, "O": 46}}, {"branches": 6, "range_cm-1": [867, 903], "kinetic_energy_percent": {"O": 84, "Si": 16}}, {"branches": 30, "range_cm-1": [929, 983], "kinetic_energy_percent": {"O": 68, "Si": 32}}, {"branches": 6, "range_cm-1": [1019, 1061], "kinetic_energy_percent": {"O": 62, "Si": 37}}], "zero_point_energy_meV_per_atom": 70.3, "vibrational_free_energy_meV_per_atom": {"50 K": 70, "100 K": 68, "200 K": 56, "298 K": 37, "600 K": -58, "1000 K": -238}, "vibrational_entropy_J_per_K_mol_atoms": {"50 K": 1.8, "100 K": 6.7, "200 K": 15.6, "298 K": 22.4, "600 K": 36.9, "1000 K": 48.9}, "isochoric_heat_capacity_J_per_K_mol_atoms": {"50 K": 4.3, "100 K": 9.9, "200 K": 15.6, "298 K": 18.6, "600 K": 22.6, "1000 K": 24.0}, "isochoric_specific_heat_at_298_K_J_per_g_K": 0.537, "mean_on_site_force_constant_N_per_m": {"K": 44, "Ho": 272, "Si": 745, "O": 282}, "rms_displacement_along_one_axis_at_298_K_Å": {"K": 0.122, "Ho": 0.065, "Si": 0.068, "O": 0.106}, "rms_displacement_along_one_axis_at_0_K_Å": {"K": 0.061, "Ho": 0.03, "Si": 0.041, "O": 0.062}, "rms_displacement_by_axis_at_298_K_Å": {"K": {"c": 0.133, "perpendicular to c": 0.116}, "Ho": {"c": 0.066, "perpendicular to c": 0.064}, "Si": {"c": 0.066, "perpendicular to c": 0.069}, "O": {"c": 0.105, "perpendicular to c": 0.106}}}, "ground_state": {"method": "r²SCAN", "program": "our DFT code", "energy_above_hull_meV_per_atom": 0, "magnetic_order_without_4f_moments": "none"}, "notes_on_the_results": {"notes": ["The optical frequencies at Γ are without the shift of the longitudinal modes, which takes none above the highest.", "The zone's boundary is listed only where a wave doubles the cell. The softest mode there has 36% of its kinetic energy on Ho, 28% on K, 25% on O and 11% on Si, and moves the atoms mostly perpendicular to c."]}, "run_times": {"this_property": ["Our DFT code, r²SCAN single point, 107 runs: from 30 s (78 atoms, 24 k-points) to 2.7 min (156 atoms, 12 k-points) on 16 vCPUs (AMD EPYC), summing to 3.0 h.", "Our DFT code, r²SCAN DFPT permittivity and Born charges with their ground state (78 atoms, 18 k-points): 13 min on 16 vCPUs (AMD EPYC).", "phonopy, phonon spectrum and thermal properties from given force constants (78 atoms): 17 s on 4 vCPUs (AMD EPYC).", "phonopy, phonon density of states from given force constants (78 atoms): 5 s on 4 vCPUs (AMD EPYC).", "phonopy, phonon dispersion from given force constants (78 atoms): 3 s on 4 vCPUs (AMD EPYC).", "Together these used 52 vCPU-hours."]}}